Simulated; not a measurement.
{"formula": "Ho2O3", "space_group": "Ia-3", "property": "effective masses", "method": {"name": "r²SCAN without spin–orbit coupling or phonons, as the bare bands' conductivity masses, averaged over each edge's carriers at 300 K", "program": "Our DFT code and BoltzTraP2 26.3.1"}, "notes": ["The distance to the next band is the least at one k-point, among the states within 0.1 eV of the edge.", "Real 4f levels, which are left out, can lie within the gap, and then take the place of a band edge.", "Coordinates of k are in the reciprocal axes of the conventional cell.", "The remaining notes are on the crystal's structure and ground state.", "Ho is calculated as trivalent, with its 4f electrons held in the core, so their moment and levels are left out. Its PAW file is pslibrary's, regenerated with an added f projector that was set by agreement with VASP.", "The gap in r²SCAN is usually too narrow, but the 4f levels that are left out, above all Pr's and Tb's, can really lie inside a wide gap, and make the real one narrower still."], "caution": "Some of these results are doubtful; see the notes after them.", "values": {"electron_mass_mₑ": 0.5, "electron_density_of_states_mass_mₑ": 0.49, "effective_density_of_conduction_states_at_300_K_per_cm3": 8.5e+18, "conduction_bottom_at": "Γ", "distance_to_the_next_conduction_band_eV": 0.69, "hole_mass_mₑ": 4.3, "hole_density_of_states_mass_mₑ": 13, "effective_density_of_valence_states_at_300_K_per_cm3": 1.1e+21, "valence_top_at": "near k = (0.4, 0, 0)", "distance_to_the_next_valence_band_eV": 0.0}, "structure": {"cell": {"a": 10.526}, "sites": [["Ho", "8a", 0, 0, 0], ["Ho", "24d", 0.2827, 0, 0.25], ["O", "48e", 0.0984, 0.1411, 0.6297]], "relaxed_in": "r²SCAN", "starting_structure": "a measured one from the Crystallography Open Database"}, "ground_state": {"method": "r²SCAN", "program": "our DFT code", "energy_above_hull_meV_per_atom": 0, "magnetic_order_without_4f_moments": "none"}, "notes_on_the_results": {"notes": ["The remaining notes are on the crystal's structure and ground state.", "Learned potentials relaxed some other structures of this formula and put them higher, and DFT didn't calculate them, so one may still be lower."], "on_the_method": {"known_error": "We have no test on bands as narrow as its holes', whose masses depend strongly on the functional, and whose real carriers often hop as small polarons."}}, "run_times": {"this_property": ["Our DFT code, r²SCAN single point with band energies, 6 runs (40 atoms, 3×3×3 k-mesh): from 11 s (bands at 11 k-points) to 95 s (bands at 320 k-points) on 16 vCPUs (AMD EPYC), summing to 5.1 min.", "Our DFT code, r²SCAN single point with band energies (40 atoms, 3×3×3 k-mesh, bands at 1 k-point): 16 s on 4 vCPUs (AMD EPYC).", "BoltzTraP2, band interpolation and Boltzmann transport (40 atoms, 14 bands, 279 irreducible k-points): 9 s on 4 vCPUs (Intel Xeon).", "Together these used 83 vCPU-minutes."]}}